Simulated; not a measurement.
{"formula": "PuRhIrGe2", "space_group": "I-4m2", "property": "Bader charges", "method": {"name": "r²SCAN, with Bader's analysis of the density", "program": "our DFT code", "known_error": "In our tests on over 100 crystals, our DFT code's and VASP's mean charges of an element differed by 0.01 e in the median, and by about 0.3 e at most, in perchlorates, where our DFT code's match a calculation with all the electrons."}, "notes": ["A Bader charge is not an oxidation state: in a salt it's usually smaller, and in an alloy it also counts how the atoms share the space.", "Our own script averages the atoms' charges, and gives any maximum of the density on a bond between two like atoms of a non-metal or metalloid to those atoms.", "Electrons between the atoms, as in an electride, count as an atom's unless the density has a maximum there.", "The values leave out spin–orbit coupling.", "The remaining notes are on the crystal's structure and ground state.", "A partly filled 5f shell has several states in r²SCAN, and a calculation can end in one that is up to 0.1 eV per atom above the lowest, with another gap and another ranking of the magnetic orders. In our tests, r²SCAN's volumes for metals with moments on plutonium ran from 6% too small to 10% too large.", "The ground state's moments on plutonium are the spins alone, without the orbital moments that spin–orbit coupling brings. The real moments on plutonium, and their order, may be quite different, and in many such metals they vanish.", "DFT can miss strong correlation in the 5f bands of plutonium, so the real states at the Fermi level may be quite different.", "r²SCAN can give a metal moments that are too large, or that the real one lacks, and can choose the wrong order."], "caution": "The crystal's structure or ground state is in some doubt; see the notes after the results.", "values": {"mean_charges_e": {"Pu": 1.46, "Rh": -0.55, "Ir": -0.94, "Ge": 0.02}, "mean_basin_volumes_Å3": {"Pu": 20.7, "Rh": 17.5, "Ir": 20.4, "Ge": 15.5}}, "structure": {"cell": {"a": 4.135, "c": 10.485}, "sites": [["Pu", "2a", 0, 0, 0], ["Rh", "2c", 0, 0.5, 0.25], ["Ir", "2d", 0, 0.5, 0.75], ["Ge", "4e", 0, 0, 0.376]], "relaxed_in": "r²SCAN", "starting_structure": "a calculated one from the Alexandria database"}, "ground_state": {"method": "r²SCAN", "program": "our DFT code", "energy_above_hull_meV_per_atom": 0, "magnetic_order": "ferromagnetic", "kind_of_order_is_decided_in_this_method": false}, "notes_on_the_results": {"notes": ["The remaining notes are on the crystal's structure and ground state.", "The magnetic order is undecided, since an order that lay near or below parallel spins in rougher runs has no final run on this structure.", "Spin–orbit coupling takes the ground state's density of states at the Fermi level from 0.52 to 0.86 per eV per atom. So large a change may come from a sharp peak, and is then unreliable."]}, "run_times": {"this_property": ["Our DFT code, r²SCAN single point with Bader charges (10 atoms, 480 k-points, spin-polarised): 77 s on 16 vCPUs (AMD EPYC)."]}}